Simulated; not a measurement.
{"formula": "TiPt12Ga3", "space_group": "P4/mmm", "property": "electric field gradients and quadrupole couplings", "method": {"name": "r²SCAN", "program": "dft", "known_error": "These runs use's own PAW data, which differ from the ground state's."}, "notes": ["The gradients are for atoms at rest. Vzz is the tensor's principal value of largest size. A coupling is the size of eQVzz/h, for the isotope's tabulated quadrupole moment Q (Stone, IAEA, INDC(NDS)-0833, 2021). A site's number counts its element's sites in the structure's order.", "Spin–orbit coupling is left out, which can move the gradients at and beside Pt. In our tests it moved some heavy elements' by next to nothing, and Bi's in Bi₂Se₃ by over half."], "caution": "Some of these results are doubtful; see the notes after them.", "structure": {"cell": {"a": 3.914, "c": 15.628}, "sites": [["Ti", "1a", 0, 0, 0], ["Pt", "1c", 0.5, 0.5, 0], ["Pt", "1d", 0.5, 0.5, 0.5], ["Pt", "2h", 0.5, 0.5, 0.2489], ["Pt", "4i", 0, 0.5, 0.1228], ["Pt", "4i", 0, 0.5, 0.3751], ["Ga", "1b", 0, 0, 0.5], ["Ga", "2g", 0, 0, 0.2544]], "relaxed_in": "r²SCAN", "starting_structure": "a calculated one from the Alexandria database"}, "values": {"sites": {"Ti": {"Vzz_1e21_V_per_m2": 0.23, "asymmetry": 0.0, "isotope": "49Ti", "quadrupole_coupling_size_MHz": 1.36, "highest_NQR_line_MHz": 0.292}, "Pt1": {"Vzz_1e21_V_per_m2": -8.0, "asymmetry": 0.0, "Vzz_axis": "along c"}, "Pt2": {"Vzz_1e21_V_per_m2": -12.1, "asymmetry": 0.0, "Vzz_axis": "along c"}, "Pt3": {"Vzz_1e21_V_per_m2": -13.3, "asymmetry": 0.0, "Vzz_axis": "along c"}, "Pt4": {"Vzz_1e21_V_per_m2": -10.9, "asymmetry": 0.11, "Vzz_axis": "at right angles to c"}, "Pt5": {"Vzz_1e21_V_per_m2": -14.6, "asymmetry": 0.06, "Vzz_axis": "at right angles to c"}, "Ga1": {"Vzz_1e21_V_per_m2": 0.2, "asymmetry": 0.0, "isotope": "69Ga", "quadrupole_coupling_size_MHz": 0.832, "highest_NQR_line_MHz": 0.416}, "Ga2": {"Vzz_1e21_V_per_m2": 0.37, "asymmetry": 0.0, "isotope": "69Ga", "quadrupole_coupling_size_MHz": 1.51, "highest_NQR_line_MHz": 0.756}}}, "ground_state": {"method": "r²SCAN", "program": "dft", "energy_above_hull_meV_per_atom": 5, "magnetic_order": "none"}, "notes_on_the_results": {"notes": ["By Löwdin's projections in the DFT code, Pt2's d orbitals hold 8.95 electrons, and dxy + dx²−y² − (dxz + dyz)/2 − dz² is +0.07, with z along the axis of Vzz; Pt3's d orbitals hold 8.97 electrons, and dxy + dx²−y² − (dxz + dyz)/2 − dz² is +0.05, with z along the axis of Vzz; Pt5's d orbitals hold 8.96 electrons, and dxy + dx²−y² − (dxz + dyz)/2 − dz² is +0.05, with z along the axis of Vzz. These counts move charge from anions to cations, so they compare only between sites with like neighbours, and to about 0.03 electron. A positive imbalance makes Vzz more positive, but uneven p orbitals, which aren't counted, often outweigh it.", "The gradient at Pt1, Pt2, Pt3, Pt4 and Pt5 is what is left of large parts that cancel.", "At Ti, Ga1 and Ga2, a coarser mesh of k-points may change the gradient by up to a quarter, or by 0.04 × 10²¹ V/m² where it is small.", "We haven't compared a gradient at Pt1, Pt2, Pt3, Pt4 and Pt5 with measurement, so the known error doesn't cover it."]}, "run_times": {"this_property": ["r²SCAN single point with electric field gradients (16 atoms, 768 k-points): 46 s on 4 vCPUs (Intel Xeon).", "r²SCAN single point with electric field gradients on a coarser k-mesh as a check (16 atoms, 392 k-points): 53 s on 4 vCPUs (Intel Xeon).", "r²SCAN single point (16 atoms, 864 k-points): 33 s on 16 vCPUs (Intel Xeon).", "Together these used 15 vCPU-minutes."]}}